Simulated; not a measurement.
{"material": "amorphous Al₀.₇La₀.₃O₁.₅ on 4H-SiC", "family": "amorphous insulators on GaN and silicon carbide", "design": {"channel": "4H-SiC", "host": "Al", "guest": "La", "share": 0.3, "nitrogen": 0}, "what": "one cell of amorphous Al₀.₇La₀.₃O₁.₅", "formula": "Al31La13O66", "method": "Quenched from the melt with the learned potential PET-MAD, which also gave the vibrations, and relaxed with its cell in r²SCAN (our DFT code). The gap with vibrations is from one snapshot, so its difference from the gap at rest is noisy. A gap is at Γ. It passes over one filled level for every 20 anions, and up to as many empty ones that are spread over fewer than ten atoms. Our DFT code is version 0.2.0, and VASP is version 6.6.1, in our patched build r10. PET-MAD gives forces in two ways, as the gradient of its energy and by a quicker direct prediction, which needn't agree with it. This cell was quenched with the gradient, and the glasses in the method's own check against measurements with the direct forces. The optical permittivity is from r²SCAN in VASP.", "check_against_measurements": {"summary": "Barriers for holes were compared with 18 photoemission values from three groups, mostly of simple oxides on GaN. A change of insulator within one group's values was 0.63 eV off, against 1.03 eV for predicting no change, but among the metal oxides alone it was hardly better than predicting no change. Barriers for electrons failed the same check (1.6 eV off, no better than no change), and oxynitrides, the interface's own dipole and the other properties are unchecked.", "properties": {"barrier for holes": {"bar": "missed, with an error in a change of 0.63 eV, where 0.5 was allowed and predicting no change gives 1.03", "least_change_taken_as_resolved": "0.65 eV"}}, "failed": {"barrier for electrons": "an error in a change of 1.63 eV, against a bar of 0.50 and 1.60 for predicting no change"}}, "known_limit": "Against 12 measured cases on GaN and SiC, ten of this method's conduction edges were within about 0.8 eV, as often high as low. MgO's was about 3 eV too low, and that of an oxide of Al and Ti 1.5 eV too high. So a change in the barrier for electrons between insulators was no better than predicting none.", "caveats": ["By our own rule, a cell is partly crystallised if its cations' strongest Bragg peak is over half a perfect crystal's. Glassy ones have 0.15 to 0.4 of it, and some lie between.", "The hybrid's gaps of these glasses can miss those of real films by about 2 eV either way. Silica's is 9.9 eV against a measured 8.9 (Afanas'ev and Stesmans, 2000), and MgO's barriers on GaN are 2.3 eV for holes and 0.1 for electrons, against a measured 1.2 and 2.8 (Supardan and colleagues, 2019)."], "quench_ps": 13.8, "partly_crystallised": false, "density_g_cm3": 4.047, "optical_permittivity_zz": 3.044, "gap_ev": {"r2scan": 4.223, "hse06": 5.274, "dielectric_dependent_pbe0": 6.741, "dielectric_dependent_pbe0_with_vibrations": 6.493}, "cations": {"Al": {"anions_around": 4.258, "median_bond_angstrom": 1.782}, "La": {"anions_around": 7.077, "median_bond_angstrom": 2.521}}, "largest_force_left_ev_angstrom": 0.04, "structure_from_learned_potential": {"lattice_angstrom": [[11.478, 0.0, 0.0], [0.0, 11.478, 0.0], [0.0, 0.0, 11.478]], "sites_fractional": [["Al", 0.0004, 0.0457, 0.0583], ["O", 0.8129, 0.7354, 0.4465], ["O", 0.4892, 0.3529, 0.3917], ["La", 0.1587, 0.6087, 0.2573], ["O", 0.632, 0.5093, 0.288], ["La", 0.7891, 0.5098, 0.8299], ["O", 0.1384, 0.4496, 0.5637], ["O", 0.0822, 0.6939, 0.0694], ["La", 0.8279, 0.8414, 0.2371], ["O", 0.5492, 0.6371, 0.9409], ["O", 0.4596, 0.8205, 0.0733], ["O", 0.4683, 0.2254, 0.1527], ["O", 0.5502, 0.4158, 0.8002], ["Al", 0.7827, 0.1859, 0.8429], ["O", 0.9861, 0.949, 0.7065], ["Al", 0.957, 0.7042, 0.4378], ["La", 0.3721, 0.4806, 0.5373], ["La", 0.3418, 0.7172, 0.8289], ["La", 0.4845, 0.2286, 0.9291], ["O", 0.7241, 0.2607, 0.217], ["Al", 0.7255, 0.3223, 0.0651], ["O", 0.4342, 0.6477, 0.6672], ["O", 0.7073, 0.6634, 0.7262], ["La", 0.681, 0.3919, 0.4437], ["O", 0.4187, 0.0434, 0.505], ["Al", 0.0917, 0.9221, 0.3099], ["O", 0.7899, 0.4594, 0.109], ["Al", 0.5897, 0.7591, 0.0327], ["O", 0.0488, 0.4425, 0.1478], ["Al", 0.4516, 0.2102, 0.4605], ["O", 0.921, 0.5761, 0.9629], ["O", 0.2172, 0.8474, 0.693], ["La", 0.5502, 0.0347, 0.6667], ["Al", 0.6058, 0.1583, 0.1935], ["Al", 0.5854, 0.6455, 0.6323], ["O", 0.7538, 0.373, 0.6719], ["Al", 0.7313, 0.5761, 0.1973], ["Al", 0.0494, 0.6488, 0.9255], ["O", 0.7034, 0.9217, 0.3864], ["O", 0.7997, 0.3118, 0.9286], ["O", 0.5711, 0.2422, 0.5688], ["O", 0.249, 0.3797, 0.7584], ["Al", 0.1284, 0.4793, 0.7257], ["O", 0.3367, 0.1153, 0.9936], ["O", 0.4317, 0.898, 0.7506], ["Al", 0.0349, 0.4081, 0.4602], ["Al", 0.8992, 0.3262, 0.6581], ["O", 0.2002, 0.6113, 0.6835], ["O", 0.4512, 0.8937, 0.3316], ["O", 0.5817, 0.5058, 0.564], ["Al", 0.5167, 0.4906, 0.9302], ["Al", 0.3841, 0.8675, 0.1914], ["O", 0.5741, 0.7622, 0.531], ["Al", 0.0682, 0.819, 0.694], ["O", 0.3247, 0.1826, 0.3577], ["O", 0.5883, 0.3986, 0.0332], ["Al", 0.1646, 0.8221, 0.0809], ["O", 0.7222, 0.9178, 0.6338], ["O", 0.2575, 0.78, 0.1975], ["O", 0.9659, 0.0067, 0.3369], ["O", 0.0467, 0.0539, 0.914], ["Al", 0.7088, 0.8299, 0.5083], ["Al", 0.6116, 0.3199, 0.6958], ["O", 0.6566, 0.1617, 0.0342], ["O", 0.1518, 0.3094, 0.9594], ["O", 0.637, 0.001, 0.1773], ["La", 0.9119, 0.1823, 0.3061], ["O", 0.0217, 0.5613, 0.4223], ["Al", 0.1392, 0.6151, 0.5439], ["Al", 0.332, 0.1495, 0.1405], ["O", 0.2132, 0.9426, 0.3995], ["O", 0.3299, 0.0138, 0.206], ["O", 0.8595, 0.9972, 0.1012], ["O", 0.3365, 0.2828, 0.5564], ["O", 0.2282, 0.8379, 0.9471], ["Al", 0.3363, 0.0266, 0.3667], ["O", 0.9089, 0.3321, 0.5034], ["Al", 0.017, 0.0886, 0.7647], ["Al", 0.721, 0.0107, 0.0272], ["O", 0.1522, 0.5427, 0.882], ["Al", 0.2379, 0.4175, 0.9107], ["O", 0.3881, 0.1624, 0.7593], ["Al", 0.273, 0.2393, 0.6886], ["O", 0.0839, 0.3031, 0.3615], ["O", 0.1499, 0.1489, 0.712], ["O", 0.0292, 0.7798, 0.3242], ["O", 0.6748, 0.7082, 0.1504], ["Al", 0.2308, 0.298, 0.323], ["O", 0.0355, 0.7319, 0.567], ["O", 0.7878, 0.0414, 0.8847], ["Al", 0.0989, 0.3038, 0.0962], ["O", 0.879, 0.623, 0.221], ["O", 0.2281, 0.2606, 0.1729], ["O", 0.9019, 0.1923, 0.7362], ["O", 0.6835, 0.8662, 0.9725], ["La", 0.2609, 0.0093, 0.8394], ["O", 0.976, 0.4397, 0.7284], ["O", 0.5593, 0.1275, 0.3454], ["Al", 0.5814, 0.9768, 0.3215], ["O", 0.0043, 0.7412, 0.8133], ["O", 0.2816, 0.4445, 0.3193], ["Al", 0.9289, 0.5274, 0.1076], ["O", 0.6394, 0.1935, 0.7832], ["O", 0.2554, 0.6515, 0.4511], ["O", 0.3722, 0.4553, 0.9731], ["La", 0.4642, 0.4239, 0.2105], ["O", 0.0884, 0.9418, 0.1448], ["La", 0.81, 0.8525, 0.7978], ["La", 0.3592, 0.8218, 0.5417], ["O", 0.0033, 0.1868, 0.1272]]}, "structure_after_r2scan": {"lattice_angstrom": [[11.54, 0.059, 0.03], [0.059, 11.25, -0.294], [0.03, -0.294, 11.695]], "sites_fractional": [["Al", 0.0039, 0.0453, 0.055], ["O", 0.8133, 0.7355, 0.446], ["O", 0.4838, 0.3549, 0.3992], ["La", 0.1509, 0.6067, 0.2552], ["O", 0.6378, 0.5152, 0.3016], ["La", 0.7741, 0.5192, 0.8282], ["O", 0.1335, 0.4467, 0.5621], ["O", 0.0749, 0.6998, 0.0669], ["La", 0.8341, 0.845, 0.2388], ["O", 0.6018, 0.6229, 0.9412], ["O", 0.4692, 0.7951, 0.0711], ["O", 0.4655, 0.2261, 0.1581], ["O", 0.5539, 0.4101, 0.806], ["Al", 0.7832, 0.1859, 0.8424], ["O", 0.9835, 0.9478, 0.7089], ["Al", 0.9576, 0.7076, 0.4397], ["La", 0.3701, 0.4789, 0.5458], ["La", 0.328, 0.7089, 0.8266], ["La", 0.4881, 0.2226, 0.9321], ["O", 0.715, 0.2666, 0.2232], ["Al", 0.7168, 0.3227, 0.0686], ["O", 0.4305, 0.6557, 0.6653], ["O", 0.7035, 0.674, 0.7194], ["La", 0.6776, 0.3877, 0.4504], ["O", 0.416, 0.0408, 0.4979], ["Al", 0.0902, 0.9275, 0.3104], ["O", 0.7886, 0.4555, 0.1189], ["Al", 0.6093, 0.7525, 0.0363], ["O", 0.0522, 0.4438, 0.1349], ["Al", 0.4469, 0.2078, 0.4603], ["O", 0.9108, 0.575, 0.9652], ["O", 0.2123, 0.8454, 0.6986], ["La", 0.5453, 0.03, 0.657], ["Al", 0.602, 0.1588, 0.198], ["Al", 0.5811, 0.6578, 0.6296], ["O", 0.75, 0.3673, 0.6725], ["Al", 0.7369, 0.5778, 0.2114], ["Al", 0.036, 0.65, 0.9274], ["O", 0.7016, 0.9222, 0.3861], ["O", 0.785, 0.3164, 0.9299], ["O", 0.5667, 0.2403, 0.5699], ["O", 0.2449, 0.3843, 0.7538], ["Al", 0.1214, 0.4798, 0.723], ["O", 0.3543, 0.1002, 0.9949], ["O", 0.4266, 0.9044, 0.7437], ["Al", 0.0302, 0.4062, 0.46], ["Al", 0.8963, 0.3237, 0.6569], ["O", 0.1934, 0.6125, 0.6836], ["O", 0.4544, 0.8862, 0.3224], ["O", 0.5787, 0.5124, 0.565], ["Al", 0.5227, 0.4939, 0.9343], ["Al", 0.39, 0.8538, 0.1841], ["O", 0.5704, 0.7749, 0.5337], ["Al", 0.0647, 0.8146, 0.7002], ["O", 0.3218, 0.1803, 0.3569], ["O", 0.5749, 0.3988, 0.0414], ["Al", 0.1676, 0.8213, 0.0811], ["O", 0.7253, 0.925, 0.631], ["O", 0.2612, 0.7691, 0.1889], ["O", 0.9642, 0.0138, 0.3361], ["O", 0.0518, 0.0548, 0.9133], ["Al", 0.7081, 0.834, 0.5051], ["Al", 0.6118, 0.3099, 0.6997], ["O", 0.6563, 0.1612, 0.0415], ["O", 0.192, 0.3124, 0.9669], ["O", 0.6425, 1.0, 0.1791], ["La", 0.9102, 0.1886, 0.2904], ["O", 0.0213, 0.56, 0.4219], ["Al", 0.136, 0.6118, 0.5436], ["Al", 0.3372, 0.14, 0.139], ["O", 0.2139, 0.9425, 0.3936], ["O", 0.335, 0.0037, 0.2006], ["O", 0.8652, 0.0026, 0.1055], ["O", 0.3349, 0.278, 0.5603], ["O", 0.2318, 0.8414, 0.9512], ["Al", 0.3382, 0.0211, 0.3593], ["O", 0.9059, 0.3308, 0.5038], ["Al", 0.0188, 0.0895, 0.7674], ["Al", 0.7288, 0.0121, 0.0317], ["O", 0.142, 0.5453, 0.8779], ["Al", 0.2434, 0.4314, 0.903], ["O", 0.3869, 0.1679, 0.763], ["Al", 0.2727, 0.2378, 0.6891], ["O", 0.0802, 0.304, 0.3546], ["O", 0.1504, 0.1477, 0.7141], ["O", 0.0302, 0.7836, 0.3306], ["O", 0.6846, 0.7111, 0.1602], ["Al", 0.2272, 0.2931, 0.3161], ["O", 0.0324, 0.7315, 0.5699], ["O", 0.7955, 0.0451, 0.8936], ["Al", 0.1102, 0.3016, 0.0878], ["O", 0.8867, 0.6227, 0.2231], ["O", 0.2215, 0.2398, 0.1722], ["O", 0.9026, 0.1934, 0.7394], ["O", 0.6944, 0.864, 0.9771], ["La", 0.2628, 0.0115, 0.8391], ["O", 0.9722, 0.44, 0.7267], ["O", 0.5535, 0.127, 0.3449], ["Al", 0.5819, 0.973, 0.3179], ["O", 0.9971, 0.7411, 0.816], ["O", 0.2772, 0.4412, 0.308], ["Al", 0.9253, 0.5231, 0.1035], ["O", 0.6415, 0.1826, 0.7806], ["O", 0.2537, 0.6491, 0.4569], ["O", 0.372, 0.5005, 0.9486], ["La", 0.4679, 0.432, 0.2253], ["O", 0.0903, 0.9452, 0.1475], ["La", 0.807, 0.8567, 0.7919], ["La", 0.3491, 0.8254, 0.5426], ["O", 0.0026, 0.1949, 0.1131]]}, "run_times": ["r²SCAN and HSE06 on the channel's crystal in our DFT code (8 atoms): 8 s on 16 vCPUs (Intel Xeon).", "melt and quench of the insulator on the channel with PET-MAD, 10 runs (280 atoms): 1,206 to 1,524 s each on 16 vCPUs (AMD EPYC, Intel Xeon).", "r²SCAN relaxation of the stack in our DFT code, 10 runs (376 atoms): 154 to 512 s each on 16 vCPUs (AMD EPYC, Intel Xeon).", "melt, quench and vibrations of the glass with PET-MAD, on its energy's gradient, 6 runs (110 atoms): 4,251 to 4,314 s each on 4 vCPUs (AMD EPYC).", "r²SCAN relaxation of the glass in our DFT code, 6 runs (110 atoms): 75 to 379 s each on 16 vCPUs (AMD EPYC, Intel Xeon).", "levels of the glass in our DFT code, once with HSE06 and twice with dielectric-dependent PBE0, 6 runs (110 atoms): 180 to 323 s each on 16 vCPUs (AMD EPYC)."]}